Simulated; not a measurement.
{"film": "amorphous In–Zn oxide (In:Zn = 2:1)", "defect": "none", "method": "Plane-wave PAW DFT in VASP 6.6.1, with the potentials In_d, Ga_d_GW, Zn, O and H, at 450 eV, in a periodic amorphous cell of about 72 metal atoms, made self-consistent at the one k-point (¼, ¼, ¼). Each run begins with a rough one in PBEsol, which in a charged cell gives a BRMIX warning, as it starts from neutral atoms. Every run is a single point at a structure that r²SCAN relaxed in our DFT code, in a cell that a learned potential had quenched. r²SCAN and LAK are meta-GGAs, and HSE06 is a screened hybrid. A shift is a core electron's binding energy, as XPS sees it, less its element's mean in the perfect cell. An initial-state shift has no hole, and is that of the depth of r²SCAN's 1s level, for the metals too. A shift with the hole comes from the cost in total energy of taking an electron from one atom's O 1s, In 3d, Ga 2p or Zn 2p shell and out of the cell, while the valence electrons relax, without spin, and the atoms and the other core electrons are held. That cost less the 1s level's depth is set against its mean over eight O, or two atoms of that metal, drawn at random from the perfect cell, and the difference is added to the initial-state shift. So a cell's drawn atoms of one element have the same mean shift in every method, and the methods' agreement on the metals is partly by construction. The crystals were relaxed in r²SCAN in VASP, and then run likewise. In, Ga and Zn count as bonded to O within 2.65, 2.35 and 2.5 Å, and to H within 2.45, 2.2 and 2.25, and H to O within 1.3.", "film's_making": "The film is modelled by 8 cubic, periodic and stoichiometric cells of 168 atoms, with no surface and no hydrogen of their own. A learned potential cooled each from a melt, at 30 K/ps from 1,900 to 700 K, at no pressure. Most compositions were cooled more slowly, but those like this one then tend to crystallise. r²SCAN relaxed the cells to zero pressure, though a cube keeps a shear stress of about 1 GPa, and aged them: it put a vacancy (neutral, and +2) or a proton at each O, or a hydride beside each metal atom, relaxed, undid that and relaxed again, and kept any form that was over 0.04 eV lower with no O–O or metal–metal bond. A wider search can still find lower ones. A sputtered or ALD film isn't made so, and its structure may differ.", "known_errors": "An initial-state shift can have the wrong sign beside a defect: in our first 450 or so defects, r²SCAN's hole added 0.4 to 1.0 eV at a hydroxyl, and took 0.3 to 1.0 eV from a metal with trapped electrons, 0.2 ± 0.1 from a hydride's metal and 0.1 ± 0.2 from an O beside a vacancy. Beside a charged defect that was alone, with no free carriers, the shifts would be roughly 0.2 eV higher for each positive charge and lower for each negative one, which can be 100% of them, and that isn't added. The few drawn atoms leave the zero of the shifts with a hole unsure by about 0.04 eV, or 8% of a shift of 0.5 eV. In five defects' cells, a cutoff of 600 eV or four k-points moved r²SCAN's shifts by at most 0.01 eV, or 2% of their mean size. Between gases, such shifts were within about 5% of those of PySCF with all electrons, though each metal had only two or three gases. No larger cell was tried, and no second code has repeated a film.", "lab_check": "Against hydroxyls' measured O 1s shifts in eight crystalline hydroxides and oxyhydroxides, r²SCAN's were 14% (0.16 eV) off on average, mostly too small, which passes our bar of 25%. LAK's and HSE06's were 12% off. In amorphous InGaZnO₄, ZnGa₂O₄ and ZnAl₂O₄, seven separations of O 1s from a metal's line, less the same in that metal's own oxide, were 92% (0.23 eV) off in r²SCAN, which misses that bar, though the sources themselves scatter by 0.1 to 0.3 eV. The shifts of metal–metal bonds in GaSe and InSe had the right sign and were 33% too small, but are too few for a test. No shift at a vacancy or a hydride was checked.", "series": "XPS shifts: perfect cells of amorphous In–Zn oxide (In:Zn = 2:1)", "cell": {"name": "cell 8", "atoms": "In48 Zn24 O96", "side_Å": 13.08, "film's_density_g/cm³": 6.48}, "atoms": [{"line": "In 3d of atom 14", "neighbours": "O at 2.12, 2.13, 2.20, 2.22, 2.25 and 2.42 Å; nearest metal In at 3.25 Å", "initial-state_shift_in_r²SCAN_eV": 0.12, "shift_with_the_hole_eV": {"r²SCAN": 0.08, "LAK": 0.09, "HSE06": 0.07}}, {"line": "In 3d of atom 31", "neighbours": "O at 2.04, 2.05, 2.10, 2.13 and 2.22 Å; nearest metal In at 3.12 Å", "initial-state_shift_in_r²SCAN_eV": 0.3, "shift_with_the_hole_eV": {"r²SCAN": 0.34, "LAK": 0.33, "HSE06": 0.35}}, {"line": "Zn 2p of atom 51", "neighbours": "O at 1.97, 1.97, 1.99 and 2.04 Å; nearest metal In at 2.93 Å", "initial-state_shift_in_r²SCAN_eV": 0.25, "shift_with_the_hole_eV": {"r²SCAN": 0.25, "LAK": 0.27, "HSE06": 0.28}}, {"line": "Zn 2p of atom 60", "neighbours": "O at 1.94, 1.96, 2.00 and 2.03 Å; nearest metal Zn at 2.74 Å", "initial-state_shift_in_r²SCAN_eV": -0.46, "shift_with_the_hole_eV": {"r²SCAN": -0.47, "LAK": -0.49, "HSE06": -0.5}}, {"line": "O 1s of atom 90", "neighbours_(and_how_many_O_each_metal_has)": "Zn at 1.88 Å (5 O), Zn at 1.90 Å (4 O), In at 2.05 Å (5 O)", "initial-state_shift_in_r²SCAN_eV": -0.75, "shift_with_the_hole_eV": {"r²SCAN": -0.64, "LAK": -0.66, "HSE06": -0.7}}, {"line": "O 1s of atom 97", "neighbours_(and_how_many_O_each_metal_has)": "In at 2.04 Å (6 O), In at 2.05 Å (5 O), In at 2.11 Å (5 O)", "initial-state_shift_in_r²SCAN_eV": -0.46, "shift_with_the_hole_eV": {"r²SCAN": -0.35, "LAK": -0.33, "HSE06": -0.34}}, {"line": "O 1s of atom 122", "neighbours_(and_how_many_O_each_metal_has)": "In at 2.06 Å (5 O), In at 2.09 Å (5 O), In at 2.13 Å (5 O)", "initial-state_shift_in_r²SCAN_eV": -0.13, "shift_with_the_hole_eV": {"r²SCAN": -0.16, "LAK": -0.15, "HSE06": -0.14}}, {"line": "O 1s of atom 125", "neighbours_(and_how_many_O_each_metal_has)": "In at 2.07 Å (5 O), In at 2.08 Å (6 O), In at 2.14 Å (6 O), Zn at 2.20 Å (5 O)", "initial-state_shift_in_r²SCAN_eV": -0.61, "shift_with_the_hole_eV": {"r²SCAN": -0.55, "LAK": -0.59, "HSE06": -0.56}}, {"line": "O 1s of atom 133", "neighbours_(and_how_many_O_each_metal_has)": "Zn at 1.96 Å (5 O), In at 2.12 Å (6 O), In at 2.17 Å (6 O), In at 2.42 Å (6 O)", "initial-state_shift_in_r²SCAN_eV": -0.4, "shift_with_the_hole_eV": {"r²SCAN": -0.49, "LAK": -0.49, "HSE06": -0.49}}, {"line": "O 1s of atom 155", "neighbours_(and_how_many_O_each_metal_has)": "Zn at 1.98 Å (4 O), In at 2.15 Å (5 O), In at 2.21 Å (6 O), In at 2.22 Å (5 O)", "initial-state_shift_in_r²SCAN_eV": 0.08, "shift_with_the_hole_eV": {"r²SCAN": 0.02, "LAK": 0.02, "HSE06": 0.01}}, {"line": "O 1s of atom 163", "neighbours_(and_how_many_O_each_metal_has)": "In at 2.08 Å (4 O), In at 2.22 Å (6 O), In at 2.25 Å (6 O), In at 2.31 Å (5 O)", "initial-state_shift_in_r²SCAN_eV": 0.25, "shift_with_the_hole_eV": {"r²SCAN": 0.15, "LAK": 0.18, "HSE06": 0.19}}, {"line": "O 1s of atom 165", "neighbours_(and_how_many_O_each_metal_has)": "Zn at 1.93 Å (4 O), Zn at 2.02 Å (4 O), Zn at 2.06 Å (4 O), In at 2.14 Å (5 O)", "initial-state_shift_in_r²SCAN_eV": 0.45, "shift_with_the_hole_eV": {"r²SCAN": 0.45, "LAK": 0.44, "HSE06": 0.45}}], "initial-state_shifts_of_all_its_atoms_in_r²SCAN_eV": {"In": {"atoms": 48, "standard_deviation": 0.28, "least": -0.76, "most": 0.65, "mean_by_neighbours,_where_three_or_more_have_them": {"the 3 with 4 O": 0.41, "the 22 with 5 O": 0.04, "the 23 with 6 O": -0.09}}, "Zn": {"atoms": 24, "standard_deviation": 0.31, "least": -0.57, "most": 0.63, "mean_by_neighbours,_where_three_or_more_have_them": {"the 19 with 4 O": 0.08, "the 5 with 5 O": -0.29}}, "O": {"atoms": 96, "standard_deviation": 0.36, "least": -0.88, "most": 0.82, "mean_by_neighbours,_where_three_or_more_have_them": {"the 10 with In2Zn": -0.39, "the 19 with In2Zn2": 0.01, "the 11 with In3": -0.12, "the 29 with In3Zn": 0.13, "the 19 with In4": 0.13, "the 4 with InZn3": -0.01}}}, "mean_binding_energy_of_O_1s_less_a_metal_line's,_less_the_same_in_its_crystalline_oxide_eV": {"In 3d, against In₂O₃": {"r²SCAN": -0.05, "LAK": -0.08, "HSE06": -0.1}, "Zn 2p, against ZnO": {"r²SCAN": -0.42, "LAK": -0.4, "HSE06": -0.36}}, "mean_seconds_for_one_hole_on_16_vCPUs,_with_the_last_two_starting_from_r²SCAN's_orbitals": {"the start in PBEsol": 236, "r²SCAN": 526, "LAK": 516, "HSE06": 2335}, "run_times": ["r²SCAN ground state, with core levels and field gradients, in VASP (168 atoms): 753 s on 16 vCPUs (AMD EPYC).", "single points with a core hole in r²SCAN, then LAK, then HSE06, in VASP, 12 runs (168 atoms): 2,775 to 4,554 s each on 16 vCPUs (AMD EPYC, Intel Xeon).", "LAK ground state, with core levels and field gradients, in VASP (168 atoms): 877 s on 16 vCPUs (AMD EPYC).", "HSE06 ground state, with core levels and field gradients, in VASP (168 atoms): 3,342 s on 16 vCPUs (Intel Xeon)."]}